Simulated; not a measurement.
{"formula": "BaAg2SiTe3Se", "space_group": "P1", "property": "Seebeck coefficient against doping and temperature", "of": {"carriers": "electrons"}, "method": {"name": "Boltzmann equation at a constant relaxation time, on HSE06's bands with spin–orbit coupling, as our own script fitted them to its levels and r²SCAN's", "program": "The DFT code and BoltzTraP2 26.3.1", "known_error": "In our tests on 16 doped crystals with gaps under 1 eV in r²SCAN, it missed 66 measured coefficients by 20 μV/K in the median, and nine in ten by under 70."}, "notes": ["BoltzTraP2 interpolated the bands from 272 k-points that symmetry leaves distinct, and misses further points near the edges by about 1 meV.", "The undoped values hang on the gap, and the coefficient above all on the assumption that electrons and holes have the same relaxation time. At 300 and 600 K they hold only for a perfect crystal, since a real one's defects can outnumber so few carriers. At 300 K the coefficient can be tens of μV/K off, since the sums count no state over 18 kT from the Fermi level.", "Each mass is that of one parabolic band with as many electrons and the same conductivity or Seebeck coefficient. Those are of the electrons alone, and count the undoped crystal's own among them.", "The values without an axis are for grains of all orientations side by side. In so low a symmetry the axes are the conductivity's principal ones, which are found anew at each doping and temperature.", "While one sign of carrier conducts, the coefficient depends on how the relaxation time changes with energy, and not on its length. The second set of values has scattering in proportion to the density of states, which in doped crystals missed measurements by more, nearly always falling short, and sometimes had the wrong sign.", "Doping only moves the Fermi level in the static crystal's bands, which is crude at 10²¹ per cm³. Phonon drag and polarons are left out, and whether the crystal can be so doped or so heated isn't calculated.", "The remaining notes are on the crystal's structure and ground state.", "The ground state's two gaps alone don't show whether spin–orbit coupling has inverted the bands.", "r²SCAN+rVV10 puts Cu's and Ag's filled d levels too high, so such a compound's gap is typically 0.6 to 1.1 eV too narrow, and can close."], "caution": "Some of these results are doubtful; see the notes after them.", "values": {"net_doping_per_cm3": [1e+18, 1e+19, 1e+20, 1e+21], "seebeck_coefficient_microvolt_per_K": {"300 K": [-373, -184, -54, null], "600 K": [-452, -267, -103, null], "900 K": [-185, -314, -149, null]}, "seebeck_coefficient_with_scattering_by_density_of_states_microvolt_per_K": {"300 K": [-328, -144, -30, null], "600 K": [-400, -218, -60, null], "900 K": [-100, -253, -87, null]}, "seebeck_coefficient_by_axis_microvolt_per_K": {"best conducting": {"300 K": [-372, -183, -53, null], "600 K": [-453, -266, -102, null], "900 K": [-201, -315, -148, null]}, "second": {"300 K": [-372, -184, -55, null], "600 K": [-451, -268, -106, null], "900 K": [-167, -318, -158, null]}, "third": {"300 K": [-374, -185, -54, null], "600 K": [-450, -267, -100, null], "900 K": [-185, -308, -141, null]}}, "conductivity_over_relaxation_time_1e18_per_ohm_m_s": {"300 K": [0.072, 0.71, 6.6, null], "600 K": [0.07, 0.69, 6.3, null], "900 K": [0.14, 0.65, 6.0, null]}, "conductivity_over_relaxation_time_by_axis_1e18_per_ohm_m_s": {"best conducting": {"300 K": [0.088, 0.88, 7.9, null], "600 K": [0.085, 0.84, 7.7, null], "900 K": [0.15, 0.79, 7.2, null]}, "second": {"300 K": [0.069, 0.69, 6.4, null], "600 K": [0.068, 0.67, 6.2, null], "900 K": [0.14, 0.64, 6.0, null]}, "third": {"300 K": [0.057, 0.57, 5.4, null], "600 K": [0.057, 0.56, 5.1, null], "900 K": [0.11, 0.53, 4.7, null]}}, "undoped_seebeck_coefficient_microvolt_per_K": {"300 K": 108, "600 K": 58, "900 K": 43}, "undoped_seebeck_coefficient_with_scattering_by_density_of_states_microvolt_per_K": {"300 K": 251, "600 K": 137, "900 K": 102}, "undoped_seebeck_coefficient_by_axis_microvolt_per_K": {"best conducting": {"300 K": 231, "600 K": 131, "900 K": 97}, "second": {"300 K": 117, "600 K": 64, "900 K": 45}, "third": {"300 K": -79, "600 K": -54, "900 K": -40}}, "undoped_conductivity_over_relaxation_time_1e18_per_ohm_m_s": {"300 K": 2.1e-05, "600 K": 0.012, "900 K": 0.12}, "undoped_conductivity_over_relaxation_time_by_axis_1e18_per_ohm_m_s": {"best conducting": {"300 K": 2.4e-05, "600 K": 0.014, "900 K": 0.14}, "second": {"300 K": 2.1e-05, "600 K": 0.012, "900 K": 0.13}, "third": {"300 K": 1.7e-05, "600 K": 0.0094, "900 K": 0.098}}, "undoped_carriers_of_each_sign_per_cm3": {"300 K": 130000000000000.0, "600 K": 7.6e+16, "900 K": 8.5e+17}, "fermi_level_above_the_conduction_band_bottom_eV": {"300 K": [-0.05, 0.03, 0.19, null], "600 K": [-0.15, -0.02, 0.18, null], "900 K": [-0.24, -0.09, 0.15, null]}, "conductivity_mass_in_electron_masses": {"300 K": [0.39, 0.39, 0.43, null], "600 K": [0.41, 0.41, 0.44, null], "900 K": [0.43, 0.44, 0.47, null]}, "seebeck_mass_in_electron_masses": {"300 K": [0.39, 0.39, 0.39, null], "600 K": [0.39, 0.39, 0.4, null], "900 K": [0.41, 0.41, 0.44, null]}, "highest_power_factor_over_relaxation_time_1e10_W_per_m_K2_s": {"300 K": 3.0, "600 K": 10, "900 K": 19}, "doping_at_that_power_factor_per_cm3": {"300 K": 6e+20, "600 K": 7e+20, "900 K": 8e+20}, "seebeck_coefficient_at_that_power_factor_microvolt_per_K": {"300 K": -33, "600 K": -60, "900 K": -79}, "with_a_coefficient_of_at_least_100_microvolt_per_K": {"highest_power_factor_over_relaxation_time_1e10_W_per_m_K2_s": {"300 K": 2.6, "600 K": 7.0, "900 K": 15}, "doping_at_that_power_factor_per_cm3": {"300 K": 2e+19, "600 K": 6e+19, "900 K": 3e+20}, "seebeck_coefficient_at_that_power_factor_microvolt_per_K": {"300 K": -137, "600 K": -135, "900 K": -100}}, "gap_of_these_bands_eV": 0.55}, "structure": {"cell": {"a": 6.683, "b": 6.828, "c": 6.852, "alpha": 112.75, "beta": 113.96, "gamma": 100.95}, "sites": [["Ag", "1a", 0, 0, 0], ["Ag", "1a", 0.3298, 0.3334, 0.959], ["Ba", "1a", 0.1504, 0.6768, 0.4561], ["Si", "1a", 0.6837, 0.1622, 0.4627], ["Te", "1a", 0.3242, 0.8071, 0.0724], ["Te", "1a", 0.6249, 0.5151, 0.4632], ["Te", "1a", 0.6971, 0.1958, 0.8477], ["Se", "1a", 0.0277, 0.1531, 0.4764]], "relaxed_in": "r²SCAN+rVV10", "starting_structure": "a calculated one from the Open Quantum Materials Database"}, "ground_state": {"method": "r²SCAN+rVV10", "program": "dft", "energy_above_hull_meV_per_atom": 35, "magnetic_order": "none"}, "notes_on_the_results": {"notes": ["The bands are r²SCAN's, corrected by a fit to HSE06's own levels at 44 k-points. Near the edges the fit misses a point that is left out of it by about 2 meV, on average.", "The bands have a gap of 0.55 eV, against a gap of 0.23 eV in r²SCAN with spin–orbit coupling.", "Within 0.3 eV of their bottom, the conduction bands have minima at the zone-boundary point k = (0.5, 0.5, −0.5) (one valley). Here k is in the reciprocal axes of the conventional cell. Valleys with a barrier of under 15 meV between them count as one.", "The undoped crystal's own electrons and holes change the coefficient by 10 μV/K or more up to 10¹⁸ per cm³ at 900 K, and the second set's often at heavier doping and lower temperature too. Those values hang on the gap, and on giving electrons and holes the same relaxation time.", "A null Seebeck coefficient at one doping is where the Fermi level would lie over 0.5 eV beyond the gap, which wasn't calculated.", "The highest power factor is sought among the dopings of 10¹⁷ to 10²¹ per cm³ that give the coefficient the carriers' own sign, and leave the Fermi level within 0.5 eV of the gap. At 300, 600 and 900 K it is still rising at one of those limits. At 300, 600 and 900 K its coefficient is under 100 μV/K in size, so the carriers' own conduction of heat would leave a poor thermoelectric."]}, "run_times": {"this_property": ["r²SCAN single point (8 atoms, 48 k-points): 17 s on 4 vCPUs (AMD EPYC).", "r²SCAN single point (8 atoms, 180 k-points): 17 s on 16 vCPUs (AMD EPYC).", "r²SCAN single point with band energies (8 atoms, 100 k-points, bands at 260 k-points): 23 s on 16 vCPUs (AMD EPYC).", "r²SCAN single point with band energies (8 atoms, 100 k-points, bands at 7 k-points): 21 s on 4 vCPUs (AMD EPYC).", "r²SCAN+SOC single point with band energies, 4 runs (8 atoms, 96 k-points): from 32 s (bands at 14 k-points) to 65 s (bands at 113 k-points) on 16 vCPUs, summing to 3.5 min.", "Gaussian-process model of a hybrid's correction to the bands, 3 runs: 1 s each on 4 vCPUs (Intel Xeon), summing to 3 s.", "HSE06+SOC single point with band energies, 2 runs (8 atoms, 3×3×3 k-mesh, light settings): 2.7 min (bands at 12 k-points) and 3.5 min (bands at 18 k-points) on 16 vCPUs.", "BoltzTraP2, band interpolation and Boltzmann transport (8 atoms, 6 bands, 272 irreducible k-points): 6 s on 4 vCPUs (Intel Xeon).", "BoltzTraP2, band interpolation and search for valleys (8 atoms, 6 bands, 272 irreducible k-points): 4 s on 4 vCPUs (Intel Xeon).", "Together these used 2.8 vCPU-hours."]}}